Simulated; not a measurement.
{"material": "PdPb₂ on 4H-SiC(0001)", "family": "contacts to silicon carbide", "design": {"semiconductor": "4H-SiC", "face": "(0001)", "contact": "PdPb2"}, "name": "PdPb₂ on 4H-SiC(0001)", "semiconductor": "4H-SiC", "semiconductor_face": "(0001)", "contact": "PdPb2", "contact_structure": "relaxed from COD 1524520", "contact_space_group": "I4/mcm", "spin": "none, so any magnetic order is left out", "terminating_element": null, "segregated_element": null, "method": "Periodic cells of alternating semiconductor and contact, each with two interfaces and its own orientation of the contact, which takes the strain. The learned potential PET-MAD chose each cell's endings and arrangement. Our DFT code then relaxed all but the semiconductor's middle in r²SCAN (PAW, 480 eV). A barrier joins r²SCAN's Fermi level to the bulk's HSE06 band edges through the electrostatic potential in that middle, with spin–orbit coupling in the valence edge. It is the named face's, and the interface energy is the mean of that face's and the opposite one's. The interface energy is against the bulk semiconductor and the strained contact, whose strain energy is the learned potential's, at the chemical potentials given, which are in the middle of any range that is left free, and against the pure element for any added atoms. That with no reservoir has each cell at the potentials that favour it least, of those that the two crystals allow. A relaxation has settled once its forces are under 0.12 eV/Å and the next step promises under 0.03 eV, or once they are under 0.35 eV/Å and two steps have gained under 0.03 eV.", "check_against_measurements": {"summary": "This method failed its comparison with measurements on such contacts. Against 8 published barriers of cleanly laid or reacted contacts on bare 6H-SiC, it was 0.39 eV off (root mean square), and 0.18 eV too high on average. Seven more, on oxygen-covered 3C-SiC, were 0.71 eV too low. Over all 15, the difference between two contacts was 0.51 eV off, which is worse than the 0.41 eV of predicting none, and had the right sign in only 12 of 23 pairs that differ by 0.2 eV or more. Most compounds, and interface energies, are unchecked. The calculated gaps are 0.11 to 0.14 eV under the measured ones in Hara's thesis (Kyoto University). So these values are this method's, and aren't known to be a real contact's.", "properties": {}}, "notes": ["on this polar face the barrier is rough, as the potential's slope in the semiconductor's middle is followed in a straight line to the face", "every interface is clean and at 0 K; the search lets the outer 3 to 4 Å of each crystal mix, which for a reactive metal can take up most or all of the contact, as that may be only 11 Å thick", "the search is short and can miss the lowest arrangement, and the barriers have no image lowering or band bending", "the k-mesh is shifted to leave out the zone's centre, so states at a band's very edge aren't sampled; a negative barrier means that the Fermi level lies in the band, and its size is rough", "VASP supplied the band edges' small steps from the k-mesh to the true extrema, and the spin–orbit shift", "the search could add or remove outer atoms, so the element that meets the contact needn't be the one that usually ends this face"], "electron_barrier_eV": 1.39, "hole_barrier_eV": 1.75, "hse06_band_gap_eV": 3.14, "interface_energy_J_per_m2": 1.5, "interface_energy_with_no_reservoir_J_per_m2": 2.11, "values_are": "means over the cells", "cells_without_a_result": 0, "barrier_standard_error_eV": 0.16, "barrier_standard_error_is": "from the 0.27 eV by which such a contact's cells usually scatter", "chemical_potentials_against_the_elements_eV": {"Si": -0.36, "C": -0.36, "Pd": -0.33, "Pb": -0.17}, "cells": [{"contact_face": "(101)", "contact_strains_percent": [-2.3, -7.0], "area_angstrom2": 57.4, "formula": "C56Pb21Pd16Si63", "electron_barrier_eV": 1.5, "hole_barrier_eV": 1.64, "interface_energy_J_per_m2": 1.46, "rough_electron_barrier_at_the_opposite_face_eV": 1.4, "k_mesh": [6, 4, 1], "largest_force_eV_per_angstrom": 0.057, "relaxation_settled": true, "thickest_mixed_layer_angstrom": 0.0, "contact_atoms": 37, "contact_atoms_over_3.6_angstrom_from_the_semiconductors": 24, "structure_from_the_learned_potential": {"lattice_angstrom": [[0.0, 5.327, 0.0], [-10.765, -2.664, 0.0], [-0.645, 1.876, 37.383]], "species": ["Pb", "Pd", "Pb", "Pd", "Pb", "Pb", "Pb", "Pb", "Pd", "Pd", "Pd", "Pd", "Si", "Si", "Si", "Si", "Si", "Si", "Si", "C", "C", "C", "C", "C", "C", "C", "Si", "Si", "Si", "Si", "Si", "Si", "Si", "C", "C", "C", "C", "C", "C", "C", "Si", "Si", "Si", "Si", "Si", "Si", "Si", "C", "C", "C", "C", "C", "C", "C", "Si", "Si", "Si", "Si", "Si", "Si", "Si", "C", "C", "C", "C", "C", "C", "C", "Si", "Si", "Si", "Si", "Si", "Si", "Si", "C", "C", "C", "C", "C", "C", "C", "Si", "Si", "Si", "Si", "Si", "Si", "Si", "C", "C", "C", "C", "C", "C", "C", "Si", "Si", "Si", "Si", "Si", "Si", "Si", "C", "C", "C", "C", "C", "C", "C", "Si", "Si", "Si", "Si", "Si", "Si", "Si", "C", "C", "C", "C", "C", "C", "C", "Si", "Si", "Si", "Si", "Si", "Si", "Si", "Pd", "Pd", "Pd", "Pd", "Pb", "Pb", "Pb", "Pb", "Pb", "Pd", "Pd", "Pb", "Pb", "Pb", "Pb", "Pd", "Pd", "Pb", "Pb", "Pb", "Pb", "Pd", "Pd", "Pb", "Pb"], "cartesian_positions_angstrom": [[-9.824, 0.489, -15.021], [-3.592, 4.497, -14.979], [-4.365, 1.782, -15.038], [-8.977, -2.13, -14.726], [-1.02, 0.579, -13.958], [-6.376, -0.939, -13.899], [-7.837, 1.585, -12.663], [-2.724, 3.429, -12.528], [-1.559, 0.743, -11.119], [-9.312, -1.892, -11.116], [-6.269, 3.455, -11.112], [-4.456, 0.702, -11.09], [-7.779, -0.526, -9.791], [-6.27, 1.506, -9.779], [-4.444, 4.126, -9.753], [-0.045, 2.067, -9.772], [-9.37, 1.508, -9.741], [-3.023, 2.091, -9.733], [-1.41, 4.176, -9.706], [-6.161, 1.752, -7.896], [-7.706, -0.869, -7.905], [-4.596, -0.911, -7.884], [-0.006, 1.794, -7.883], [-9.239, 1.774, -7.86], [-3.064, 1.786, -7.862], [-1.525, 4.434, -7.835], [-6.163, 3.545, -7.293], [-9.234, -1.769, -7.277], [-4.607, 0.877, -7.276], [-1.531, 0.89, -7.255], [-7.699, 0.888, -7.226], [0.004, 3.55, -7.197], [-3.065, 3.55, -7.204], [-1.534, 0.888, -5.356], [-9.228, -1.775, -5.369], [-10.764, 0.886, -5.324], [-6.155, 3.55, -5.38], [-7.691, 0.888, -5.344], [-3.074, 3.553, -5.33], [-4.612, 0.884, -5.37], [-10.763, -0.893, -4.719], [-7.69, -0.892, -4.729], [-9.226, 1.78, -4.718], [-4.619, -0.889, -4.727], [-6.15, 1.776, -4.73], [-1.536, 4.443, -4.714], [-3.075, 1.772, -4.723], [-10.765, -0.888, -2.836], [-7.69, -0.888, -2.836], [-9.227, 1.776, -2.836], [-4.614, -0.888, -2.836], [-6.152, 1.776, -2.836], [-1.538, 4.44, -2.836], [-3.076, 1.776, -2.836], [-9.227, 0.0, -2.205], [-6.152, 0.0, -2.205], [-7.69, 2.664, -2.205], [-3.076, 0.0, -2.205], [-4.614, 2.664, -2.205], [0.0, 0.0, -2.205], [-1.538, 2.664, -2.205], [-9.227, 0.0, -0.312], [-6.152, 0.0, -0.312], [-7.69, 2.664, -0.312], [-3.076, 0.0, -0.312], [-4.614, 2.664, -0.312], [0.0, 0.0, -0.312], [-1.538, 2.664, -0.312], [-10.765, -0.888, 0.312], [-7.69, -0.888, 0.312], [-9.227, 1.776, 0.312], [-4.614, -0.888, 0.312], [-6.152, 1.776, 0.312], [-1.538, 4.44, 0.312], [-3.076, 1.776, 0.312], [-10.765, -0.888, 2.199], [-7.69, -0.888, 2.199], [-9.227, 1.776, 2.199], [-4.614, -0.888, 2.199], [-6.152, 1.776, 2.199], [-1.538, 4.44, 2.199], [-3.076, 1.776, 2.199], [-1.538, 0.888, 2.83], [-9.227, -1.776, 2.83], [-10.765, 0.888, 2.83], [-6.152, 3.552, 2.83], [-7.69, 0.888, 2.83], [-3.076, 3.552, 2.83], [-4.614, 0.888, 2.83], [-1.538, 0.888, 4.728], [-9.226, -1.774, 4.726], [-10.764, 0.89, 4.726], [-6.151, 3.554, 4.727], [-7.688, 0.889, 4.726], [-3.076, 3.552, 4.729], [-4.612, 0.889, 4.727], [-10.764, -0.886, 5.344], [-7.688, -0.885, 5.351], [-9.225, 1.777, 5.347], [-4.615, -0.887, 5.35], [-6.15, 1.778, 5.348], [-1.538, 4.439, 5.349], [-3.076, 1.776, 5.352], [-10.764, -0.888, 7.232], [-6.147, 1.78, 7.237], [-9.225, 1.778, 7.238], [-4.618, -0.886, 7.241], [-7.687, -0.882, 7.245], [-1.537, 4.439, 7.245], [-3.078, 1.777, 7.249], [-7.684, 2.662, 7.863], [-3.085, -0.004, 7.865], [-10.758, 2.67, 7.865], [-1.53, 2.656, 7.866], [-9.234, 0.002, 7.868], [-6.146, 0.013, 7.877], [-4.621, 2.671, 7.882], [-7.683, 2.667, 9.76], [-10.761, 2.671, 9.76], [-9.239, 0.002, 9.769], [-3.089, -0.008, 9.772], [-6.144, 0.023, 9.779], [-1.524, 2.651, 9.775], [-4.621, 2.674, 9.783], [-7.685, -0.88, 10.316], [-1.541, 4.439, 10.313], [-3.077, 1.778, 10.355], [-9.218, 1.782, 10.42], [-4.628, -0.884, 10.488], [-6.156, 1.794, 10.488], [-10.75, -0.897, 10.5], [-9.036, 1.832, 12.744], [-4.876, -0.869, 12.842], [-6.224, 1.957, 12.852], [-10.662, -0.971, 12.897], [-0.982, 4.367, 12.925], [-7.728, -0.673, 12.99], [-3.393, 1.61, 13.023], [-3.415, 3.908, 15.231], [-8.759, 2.481, 15.39], [-6.335, -1.381, 15.365], [-0.919, -0.043, 15.559], [-5.616, 1.262, 15.801], [-0.144, 2.58, 15.828], [-8.196, -0.166, 17.56], [-2.845, 1.201, 17.468], [-7.382, 2.495, 17.92], [-1.987, 3.829, 17.862], [-4.945, 3.909, 18.27], [-10.323, 2.566, 18.359], [-5.767, 1.111, 19.936], [-0.352, 2.437, 20.009], [-3.24, 2.486, 20.14], [-8.639, 1.167, 20.289], [-2.409, -0.218, 20.698], [-7.803, -1.524, 20.838]]}, "structure_relaxed_in_r2scan": {"lattice_angstrom": [[0.0, 5.327, 0.0], [-10.765, -2.664, 0.0], [-0.631, 1.931, 37.395]], "species": ["Pb", "Pd", "Pb", "Pd", "Pb", "Pb", "Pb", "Pb", "Pd", "Pd", "Pd", "Pd", "Si", "Si", "Si", "Si", "Si", "Si", "Si", "C", "C", "C", "C", "C", "C", "C", "Si", "Si", "Si", "Si", "Si", "Si", "Si", "C", "C", "C", "C", "C", "C", "C", "Si", "Si", "Si", "Si", "Si", "Si", "Si", "C", "C", "C", "C", "C", "C", "C", "Si", "Si", "Si", "Si", "Si", "Si", "Si", "C", "C", "C", "C", "C", "C", "C", "Si", "Si", "Si", "Si", "Si", "Si", "Si", "C", "C", "C", "C", "C", "C", "C", "Si", "Si", "Si", "Si", "Si", "Si", "Si", "C", "C", "C", "C", "C", "C", "C", "Si", "Si", "Si", "Si", "Si", "Si", "Si", "C", "C", "C", "C", "C", "C", "C", "Si", "Si", "Si", "Si", "Si", "Si", "Si", "C", "C", "C", "C", "C", "C", "C", "Si", "Si", "Si", "Si", "Si", "Si", "Si", "Pd", "Pd", "Pd", "Pd", "Pb", "Pb", "Pb", "Pb", "Pb", "Pd", "Pd", "Pb", "Pb", "Pb", "Pb", "Pd", "Pd", "Pb", "Pb", "Pb", "Pb", "Pd", "Pd", "Pb", "Pb"], "cartesian_positions_angstrom": [[-9.836, 0.484, -15.012], [-3.588, 4.441, -15.017], [-4.355, 1.744, -14.922], [-9.047, -2.144, -14.659], [-1.083, 0.581, -13.96], [-6.446, -0.93, -13.93], [-7.813, 1.608, -12.663], [-2.778, 3.457, -12.53], [-1.552, 0.767, -11.094], [-9.321, -1.88, -11.106], [-6.25, 3.45, -11.102], [-4.43, 0.736, -11.089], [-7.753, -0.551, -9.788], [-6.256, 1.505, -9.772], [-4.457, 4.156, -9.75], [-0.037, 2.093, -9.766], [-9.324, 1.504, -9.757], [-3.015, 2.103, -9.72], [-1.443, 4.184, -9.71], [-6.158, 1.749, -7.891], [-7.7, -0.87, -7.9], [-4.591, -0.907, -7.879], [-0.003, 1.804, -7.882], [-9.235, 1.775, -7.867], [-3.064, 1.792, -7.855], [-1.525, 4.44, -7.835], [-6.158, 3.545, -7.294], [-9.232, -1.768, -7.285], [-4.607, 0.88, -7.272], [-1.527, 0.896, -7.259], [-7.696, 0.884, -7.225], [0.006, 3.558, -7.198], [-3.064, 3.552, -7.199], [-1.534, 0.889, -5.354], [-9.228, -1.776, -5.368], [-10.762, 0.888, -5.323], [-6.154, 3.548, -5.377], [-7.691, 0.889, -5.34], [-3.074, 3.553, -5.324], [-4.612, 0.885, -5.365], [-10.762, -0.892, -4.723], [-7.691, -0.892, -4.732], [-9.225, 1.782, -4.721], [-4.62, -0.888, -4.728], [-6.148, 1.776, -4.732], [-1.535, 4.444, -4.716], [-3.074, 1.771, -4.724], [-10.765, -0.888, -2.836], [-7.69, -0.888, -2.836], [-9.227, 1.776, -2.836], [-4.614, -0.888, -2.836], [-6.152, 1.776, -2.836], [-1.538, 4.44, -2.836], [-3.076, 1.776, -2.836], [-9.227, 0.0, -2.205], [-6.152, 0.0, -2.205], [-7.69, 2.664, -2.205], [-3.076, 0.0, -2.205], [-4.614, 2.664, -2.205], [0.0, 0.0, -2.205], [-1.538, 2.664, -2.205], [-9.227, 0.0, -0.312], [-6.152, 0.0, -0.312], [-7.69, 2.664, -0.312], [-3.076, 0.0, -0.312], [-4.614, 2.664, -0.312], [0.0, 0.0, -0.312], [-1.538, 2.664, -0.312], [-10.765, -0.888, 0.312], [-7.69, -0.888, 0.312], [-9.227, 1.776, 0.312], [-4.614, -0.888, 0.312], [-6.152, 1.776, 0.312], [-1.538, 4.44, 0.312], [-3.076, 1.776, 0.312], [-10.765, -0.888, 2.199], [-7.69, -0.888, 2.199], [-9.227, 1.776, 2.199], [-4.614, -0.888, 2.199], [-6.152, 1.776, 2.199], [-1.538, 4.44, 2.199], [-3.076, 1.776, 2.199], [-1.538, 0.888, 2.83], [-9.227, -1.776, 2.83], [-10.765, 0.888, 2.83], [-6.152, 3.552, 2.83], [-7.69, 0.888, 2.83], [-3.076, 3.552, 2.83], [-4.614, 0.888, 2.83], [-1.538, 0.888, 4.725], [-9.225, -1.775, 4.724], [-10.765, 0.889, 4.723], [-6.152, 3.553, 4.724], [-7.688, 0.89, 4.722], [-3.076, 3.551, 4.726], [-4.612, 0.889, 4.724], [-10.763, -0.888, 5.346], [-7.688, -0.884, 5.351], [-9.225, 1.776, 5.348], [-4.615, -0.887, 5.35], [-6.15, 1.778, 5.348], [-1.538, 4.439, 5.35], [-3.076, 1.776, 5.352], [-10.762, -0.888, 7.232], [-6.148, 1.781, 7.234], [-9.224, 1.776, 7.235], [-4.617, -0.884, 7.239], [-7.686, -0.881, 7.241], [-1.537, 4.439, 7.242], [-3.075, 1.776, 7.246], [-7.684, 2.665, 7.865], [-3.083, -0.004, 7.869], [-10.758, 2.668, 7.865], [-1.528, 2.657, 7.868], [-9.231, 0.002, 7.871], [-6.146, 0.014, 7.88], [-4.619, 2.671, 7.878], [-7.681, 2.668, 9.758], [-10.756, 2.672, 9.759], [-9.236, 0.003, 9.771], [-3.087, -0.004, 9.779], [-6.143, 0.024, 9.781], [-1.52, 2.653, 9.776], [-4.62, 2.676, 9.774], [-7.685, -0.88, 10.314], [-1.534, 4.44, 10.301], [-3.079, 1.786, 10.343], [-9.218, 1.782, 10.409], [-4.627, -0.886, 10.479], [-6.153, 1.796, 10.483], [-10.749, -0.895, 10.495], [-9.025, 1.831, 12.742], [-4.914, -0.855, 12.834], [-6.22, 1.931, 12.86], [-10.679, -0.926, 12.899], [-0.973, 4.432, 12.903], [-7.772, -0.723, 12.991], [-3.44, 1.636, 12.981], [-3.422, 3.879, 15.176], [-8.759, 2.439, 15.4], [-6.337, -1.416, 15.343], [-0.931, -0.072, 15.542], [-5.623, 1.225, 15.782], [-0.14, 2.552, 15.856], [-8.203, -0.178, 17.611], [-2.85, 1.208, 17.447], [-7.35, 2.481, 17.869], [-2.014, 3.829, 17.814], [-4.956, 3.91, 18.306], [-10.3, 2.532, 18.38], [-5.788, 1.138, 19.933], [-0.348, 2.436, 20.022], [-3.234, 2.471, 20.127], [-8.636, 1.186, 20.362], [-2.399, -0.236, 20.698], [-7.779, -1.502, 20.931]]}}, {"contact_face": "(310)", "contact_strains_percent": [4.2, -2.8], "area_angstrom2": 65.5, "formula": "C72Pb22Pd16Si80", "electron_barrier_eV": 1.37, "hole_barrier_eV": 1.76, "interface_energy_J_per_m2": 1.7, "rough_electron_barrier_at_the_opposite_face_eV": 1.26, "k_mesh": [4, 4, 1], "largest_force_eV_per_angstrom": 0.048, "relaxation_settled": true, "thickest_mixed_layer_angstrom": 0.0, "contact_atoms": 38, "contact_atoms_over_3.6_angstrom_from_the_semiconductors": 23, "structure_from_the_learned_potential": {"lattice_angstrom": [[-6.152, 0.0, 0.0], [3.076, -10.655, 0.0], [-2.45, 1.285, 38.573]], "species": ["Pb", "Pb", "Pd", "Pd", "Pb", "Pb", "Pb", "Pb", "Pb", "Pb", "Pd", "Pd", "Pd", "Pd", "Si", "Si", "Si", "Si", "Si", "Si", "Si", "Si", "C", "C", "C", "C", "C", "C", "C", "C", "Si", "Si", "Si", "Si", "Si", "Si", "Si", "Si", "C", "C", "C", "C", "C", "C", "C", "C", "Si", "Si", "Si", "Si", "Si", "Si", "Si", "Si", "C", "C", "C", "C", "C", "C", "C", "C", "Si", "Si", "Si", "Si", "Si", "Si", "Si", "Si", "C", "C", "C", "C", "C", "C", "C", "C", "Si", "Si", "Si", "Si", "Si", "Si", "Si", "Si", "C", "C", "C", "C", "C", "C", "C", "C", "Si", "Si", "Si", "Si", "Si", "Si", "Si", "Si", "C", "C", "C", "C", "C", "C", "C", "C", "Si", "Si", "Si", "Si", "Si", "Si", "Si", "Si", "C", "C", "C", "C", "C", "C", "C", "C", "Si", "Si", "Si", "Si", "Si", "Si", "Si", "Si", "C", "C", "C", "C", "C", "C", "C", "C", "Si", "Si", "Si", "Si", "Si", "Si", "Si", "Si", "C", "C", "C", "C", "C", "C", "C", "C", "Si", "Si", "Si", "Si", "Si", "Si", "Si", "Si", "Pd", "Pd", "Pd", "Pd", "Pb", "Pb", "Pb", "Pb", "Pd", "Pd", "Pb", "Pb", "Pb", "Pb", "Pd", "Pd", "Pb", "Pb", "Pb", "Pb", "Pd", "Pd", "Pb", "Pb"], "cartesian_positions_angstrom": [[1.095, -4.743, -17.88], [1.213, -8.348, -17.763], [-3.339, -0.276, -17.455], [-0.343, -0.144, -17.356], [-2.121, -6.021, -16.814], [-1.903, -2.618, -16.425], [-1.523, -9.067, -15.636], [-5.025, -1.896, -15.652], [0.812, -6.454, -15.216], [1.642, -10.113, -14.484], [-4.62, -4.123, -13.695], [-2.942, -1.827, -13.641], [-2.982, -7.462, -13.644], [-1.44, -4.496, -13.63], [-3.179, -5.458, -12.359], [-1.22, -8.26, -12.295], [-1.174, -2.537, -12.282], [-0.45, -10.631, -12.236], [1.219, -7.695, -12.251], [0.176, -5.48, -12.243], [-5.982, -0.197, -12.214], [-4.822, -2.358, -12.188], [-3.079, -5.347, -10.454], [-1.51, -2.661, -10.414], [-1.517, -8.019, -10.415], [1.517, -7.989, -10.387], [-3.106, -0.011, -10.375], [0.01, -5.312, -10.375], [-0.025, 0.0, -10.345], [-4.607, -2.645, -10.348], [-3.059, -3.556, -9.816], [-1.532, -6.23, -9.807], [-3.082, -8.871, -9.797], [-1.56, -0.89, -9.77], [1.541, -6.216, -9.754], [0.008, -3.546, -9.746], [-0.0, -8.893, -9.738], [-4.631, -0.88, -9.703], [-3.069, -3.558, -7.909], [-1.539, -6.222, -7.906], [-3.078, -8.875, -7.893], [-1.549, -0.892, -7.877], [1.544, -6.213, -7.874], [0.001, -3.553, -7.867], [-0.0, -8.883, -7.862], [-4.622, -0.888, -7.838], [-1.538, -4.447, -7.253], [-3.072, -7.106, -7.248], [0.0, -7.103, -7.246], [-4.607, -4.438, -7.245], [1.54, -9.769, -7.24], [-3.078, -1.784, -7.239], [-1.543, -9.762, -7.231], [-0.011, -1.778, -7.228], [1.54, -9.768, -5.35], [0.0, -7.101, -5.354], [-1.539, -4.444, -5.358], [-1.539, -9.764, -5.345], [-3.073, -7.104, -5.355], [-4.61, -4.438, -5.353], [-0.004, -1.778, -5.343], [-3.076, -1.781, -5.348], [-3.076, -8.879, -4.721], [1.54, -6.215, -4.726], [-0.001, -3.555, -4.724], [0.001, -8.878, -4.724], [-1.538, -6.217, -4.724], [-3.074, -3.554, -4.722], [-4.615, -0.889, -4.722], [-1.54, -0.889, -4.72], [-3.076, -8.879, -2.836], [1.538, -6.215, -2.836], [0.0, -3.552, -2.836], [0.0, -8.879, -2.836], [-1.538, -6.215, -2.836], [-3.076, -3.552, -2.836], [-4.614, -0.888, -2.836], [-1.538, -0.888, -2.836], [-1.538, -7.991, -2.205], [-3.076, -5.327, -2.205], [-4.614, -2.664, -2.205], [1.538, -7.991, -2.205], [0.0, -5.327, -2.205], [-1.538, -2.664, -2.205], [-3.076, 0.0, -2.205], [0.0, 0.0, -2.205], [-1.538, -7.991, -0.312], [-3.076, -5.327, -0.312], [-4.614, -2.664, -0.312], [1.538, -7.991, -0.312], [0.0, -5.327, -0.312], [-1.538, -2.664, -0.312], [-3.076, 0.0, -0.312], [0.0, 0.0, -0.312], [-3.076, -8.879, 0.312], [1.538, -6.215, 0.312], [0.0, -3.552, 0.312], [0.0, -8.879, 0.312], [-1.538, -6.215, 0.312], [-3.076, -3.552, 0.312], [-4.614, -0.888, 0.312], [-1.538, -0.888, 0.312], [-3.076, -8.879, 2.199], [1.538, -6.215, 2.199], [0.0, -3.552, 2.199], [0.0, -8.879, 2.199], [-1.538, -6.215, 2.199], [-3.076, -3.552, 2.199], [-4.614, -0.888, 2.199], [-1.538, -0.888, 2.199], [1.538, -9.767, 2.83], [0.0, -7.103, 2.83], [-1.538, -4.44, 2.83], [-1.538, -9.767, 2.83], [-3.076, -7.103, 2.83], [-4.614, -4.44, 2.83], [0.0, -1.776, 2.83], [-3.076, -1.776, 2.83], [1.539, -9.767, 4.724], [0.002, -7.097, 4.725], [-1.538, -4.435, 4.726], [-1.54, -9.764, 4.729], [-3.076, -7.105, 4.734], [-4.612, -4.439, 4.733], [0.001, -1.778, 4.724], [-3.076, -1.773, 4.732], [-3.08, -8.884, 5.354], [1.54, -6.215, 5.357], [0.001, -3.553, 5.352], [0.003, -8.872, 5.334], [-1.537, -6.209, 5.343], [-3.074, -3.549, 5.352], [-4.621, -0.887, 5.346], [-1.532, -0.889, 5.345], [0.002, -8.867, 7.22], [-3.071, -3.549, 7.248], [-1.535, -6.205, 7.234], [-4.626, -0.886, 7.24], [0.002, -3.55, 7.247], [-1.53, -0.886, 7.241], [-3.083, -8.889, 7.258], [1.542, -6.216, 7.264], [-1.541, -7.983, 7.83], [-3.079, 0.007, 7.809], [-4.611, -2.662, 7.872], [-1.534, -2.66, 7.877], [-3.065, -5.322, 7.881], [1.535, -7.996, 7.886], [-0.001, -5.321, 7.88], [-0.002, -0.006, 7.91], [-1.554, -7.973, 9.705], [-0.015, -10.628, 9.665], [-4.601, -2.658, 9.767], [-1.533, -2.651, 9.784], [-3.054, -5.328, 9.794], [1.526, -8.005, 9.828], [0.0, -5.315, 9.792], [-0.006, -0.014, 9.892], [1.546, -6.207, 10.375], [-3.067, -3.539, 10.436], [-0.059, -8.897, 10.388], [-1.622, -0.883, 10.412], [0.015, -3.523, 10.454], [-3.039, -8.862, 10.453], [-1.518, -6.237, 10.442], [-4.557, -0.896, 10.432], [-3.104, -0.354, 12.319], [-1.303, -8.362, 12.402], [0.264, -3.204, 12.769], [-3.013, -3.139, 12.75], [-4.44, -5.649, 13.003], [1.94, -9.092, 13.115], [-1.381, -5.426, 13.297], [-1.283, -1.437, 14.358], [0.256, -7.354, 14.775], [-2.794, -7.357, 14.87], [-1.243, -9.89, 14.868], [-4.369, -2.672, 15.246], [-4.355, -5.524, 16.563], [1.787, -9.116, 16.58], [-2.792, -0.938, 16.9], [-5.888, -0.897, 16.898], [-1.256, -6.987, 17.247], [-1.295, -3.531, 17.136], [-1.23, -9.851, 18.678], [-4.377, -2.7, 18.842], [0.27, -5.223, 19.053], [-2.868, -5.243, 19.069], [-1.254, -0.618, 19.381], [1.827, -7.689, 19.486]]}, "structure_relaxed_in_r2scan": {"lattice_angstrom": [[-6.152, 0.0, 0.0], [3.076, -10.655, 0.0], [-2.523, 1.148, 38.492]], "species": ["Pb", "Pb", "Pd", "Pd", "Pb", "Pb", "Pb", "Pb", "Pb", "Pb", "Pd", "Pd", "Pd", "Pd", "Si", "Si", "Si", "Si", "Si", "Si", "Si", "Si", "C", "C", "C", "C", "C", "C", "C", "C", "Si", "Si", "Si", "Si", "Si", "Si", "Si", "Si", "C", "C", "C", "C", "C", "C", "C", "C", "Si", "Si", "Si", "Si", "Si", "Si", "Si", "Si", "C", "C", "C", "C", "C", "C", "C", "C", "Si", "Si", "Si", "Si", "Si", "Si", "Si", "Si", "C", "C", "C", "C", "C", "C", "C", "C", "Si", "Si", "Si", "Si", "Si", "Si", "Si", "Si", "C", "C", "C", "C", "C", "C", "C", "C", "Si", "Si", "Si", "Si", "Si", "Si", "Si", "Si", "C", "C", "C", "C", "C", "C", "C", "C", "Si", "Si", "Si", "Si", "Si", "Si", "Si", "Si", "C", "C", "C", "C", "C", "C", "C", "C", "Si", "Si", "Si", "Si", "Si", "Si", "Si", "Si", "C", "C", "C", "C", "C", "C", "C", "C", "Si", "Si", "Si", "Si", "Si", "Si", "Si", "Si", "C", "C", "C", "C", "C", "C", "C", "C", "Si", "Si", "Si", "Si", "Si", "Si", "Si", "Si", "Pd", "Pd", "Pd", "Pd", "Pb", "Pb", "Pb", "Pb", "Pd", "Pd", "Pb", "Pb", "Pb", "Pb", "Pd", "Pd", "Pb", "Pb", "Pb", "Pb", "Pd", "Pd", "Pb", "Pb"], "cartesian_positions_angstrom": [[1.176, -4.691, -17.805], [1.27, -8.294, -17.673], [-3.369, -0.219, -17.336], [-0.324, -0.101, -17.395], [-2.025, -5.963, -16.883], [-1.955, -2.577, -16.575], [-1.604, -8.893, -15.751], [-5.084, -1.852, -15.616], [0.824, -6.434, -15.208], [1.67, -10.154, -14.512], [-4.678, -4.112, -13.694], [-2.945, -1.827, -13.681], [-3.008, -7.494, -13.637], [-1.498, -4.522, -13.604], [-3.246, -5.499, -12.351], [-1.226, -8.251, -12.303], [-1.207, -2.559, -12.309], [-0.415, -10.63, -12.24], [1.221, -7.701, -12.242], [0.164, -5.504, -12.24], [-5.95, -0.185, -12.218], [-4.799, -2.342, -12.196], [-3.088, -5.349, -10.453], [-1.507, -2.658, -10.43], [-1.515, -8.015, -10.414], [1.514, -7.986, -10.377], [-3.1, -0.009, -10.373], [0.007, -5.312, -10.372], [-0.012, 0.002, -10.351], [-4.607, -2.64, -10.357], [-3.06, -3.558, -9.831], [-1.538, -6.227, -9.81], [-3.082, -8.868, -9.799], [-1.553, -0.891, -9.776], [1.536, -6.216, -9.744], [0.009, -3.547, -9.753], [-0.001, -8.891, -9.736], [-4.624, -0.88, -9.698], [-3.068, -3.56, -7.915], [-1.542, -6.226, -7.903], [-3.078, -8.88, -7.892], [-1.545, -0.895, -7.882], [1.541, -6.217, -7.866], [0.001, -3.553, -7.871], [-0.002, -8.887, -7.859], [-4.619, -0.891, -7.836], [-1.539, -4.45, -7.26], [-3.074, -7.111, -7.249], [-0.003, -7.106, -7.247], [-4.606, -4.44, -7.252], [1.54, -9.773, -7.244], [-3.074, -1.789, -7.244], [-1.545, -9.765, -7.232], [-0.009, -1.782, -7.233], [1.539, -9.773, -5.35], [-0.002, -7.105, -5.352], [-1.539, -4.447, -5.36], [-1.541, -9.77, -5.343], [-3.074, -7.108, -5.353], [-4.611, -4.441, -5.356], [-0.004, -1.782, -5.344], [-3.075, -1.786, -5.35], [-3.077, -8.881, -4.722], [1.539, -6.217, -4.728], [-0.001, -3.557, -4.726], [-0.0, -8.881, -4.724], [-1.539, -6.218, -4.725], [-3.074, -3.557, -4.724], [-4.615, -0.893, -4.724], [-1.54, -0.893, -4.722], [-3.076, -8.879, -2.836], [1.538, -6.215, -2.836], [0.0, -3.552, -2.836], [0.0, -8.879, -2.836], [-1.538, -6.215, -2.836], [-3.076, -3.552, -2.836], [-4.614, -0.888, -2.836], [-1.538, -0.888, -2.836], [-1.538, -7.991, -2.205], [-3.076, -5.327, -2.205], [-4.614, -2.664, -2.205], [1.538, -7.991, -2.205], [0.0, -5.327, -2.205], [-1.538, -2.664, -2.205], [-3.076, 0.0, -2.205], [0.0, 0.0, -2.205], [-1.538, -7.991, -0.312], [-3.076, -5.327, -0.312], [-4.614, -2.664, -0.312], [1.538, -7.991, -0.312], [0.0, -5.327, -0.312], [-1.538, -2.664, -0.312], [-3.076, 0.0, -0.312], [0.0, 0.0, -0.312], [-3.076, -8.879, 0.312], [1.538, -6.215, 0.312], [0.0, -3.552, 0.312], [0.0, -8.879, 0.312], [-1.538, -6.215, 0.312], [-3.076, -3.552, 0.312], [-4.614, -0.888, 0.312], [-1.538, -0.888, 0.312], [-3.076, -8.879, 2.199], [1.538, -6.215, 2.199], [0.0, -3.552, 2.199], [0.0, -8.879, 2.199], [-1.538, -6.215, 2.199], [-3.076, -3.552, 2.199], [-4.614, -0.888, 2.199], [-1.538, -0.888, 2.199], [1.538, -9.767, 2.83], [0.0, -7.103, 2.83], [-1.538, -4.44, 2.83], [-1.538, -9.767, 2.83], [-3.076, -7.103, 2.83], [-4.614, -4.44, 2.83], [0.0, -1.776, 2.83], [-3.076, -1.776, 2.83], [1.537, -9.768, 4.722], [0.002, -7.097, 4.722], [-1.538, -4.435, 4.722], [-1.54, -9.765, 4.725], [-3.075, -7.106, 4.731], [-4.611, -4.439, 4.729], [-0.0, -1.776, 4.722], [-3.077, -1.772, 4.731], [-3.08, -8.884, 5.356], [1.541, -6.213, 5.358], [0.001, -3.55, 5.353], [0.002, -8.87, 5.338], [-1.537, -6.207, 5.347], [-3.074, -3.547, 5.356], [-4.621, -0.884, 5.351], [-1.532, -0.887, 5.353], [-0.001, -8.864, 7.218], [-3.07, -3.542, 7.246], [-1.535, -6.2, 7.232], [-4.625, -0.881, 7.242], [0.002, -3.545, 7.242], [-1.531, -0.884, 7.247], [-3.084, -8.888, 7.255], [1.544, -6.211, 7.256], [-1.544, -7.977, 7.831], [-3.08, 0.014, 7.826], [-4.612, -2.656, 7.875], [-1.532, -2.658, 7.889], [-3.066, -5.312, 7.882], [1.534, -7.991, 7.884], [0.003, -5.315, 7.882], [-0.003, -0.004, 7.922], [-1.553, -7.958, 9.704], [-0.013, -10.615, 9.683], [-4.606, -2.651, 9.762], [-1.529, -2.653, 9.796], [-3.055, -5.305, 9.79], [1.532, -8.002, 9.812], [0.011, -5.306, 9.788], [-0.008, -0.014, 9.899], [1.555, -6.206, 10.354], [-3.076, -3.522, 10.447], [-0.056, -8.878, 10.394], [-1.625, -0.883, 10.434], [0.02, -3.523, 10.469], [-3.038, -8.861, 10.448], [-1.516, -6.21, 10.427], [-4.557, -0.897, 10.438], [-3.133, -0.43, 12.346], [-1.254, -8.413, 12.414], [0.304, -3.294, 12.806], [-2.968, -3.19, 12.769], [-4.41, -5.714, 12.982], [1.961, -9.111, 13.097], [-1.359, -5.517, 13.174], [-1.2, -1.43, 14.315], [0.249, -7.33, 14.737], [-2.793, -7.331, 14.843], [-1.285, -9.921, 14.825], [-4.353, -2.667, 15.26], [-4.376, -5.516, 16.532], [1.8, -9.114, 16.468], [-2.819, -0.83, 16.759], [-5.913, -0.878, 16.938], [-1.229, -7.034, 17.245], [-1.298, -3.522, 17.062], [-1.314, -9.858, 18.686], [-4.332, -2.726, 18.74], [0.251, -5.239, 18.992], [-2.835, -5.302, 18.998], [-1.347, -0.735, 19.338], [1.814, -7.72, 19.392]]}}, {"contact_face": "(112)", "contact_strains_percent": [-5.9, -6.8], "area_angstrom2": 49.2, "formula": "C54Pb16Pd14Si60", "electron_barrier_eV": 1.3, "hole_barrier_eV": 1.83, "interface_energy_J_per_m2": 1.34, "rough_electron_barrier_at_the_opposite_face_eV": 1.37, "k_mesh": [6, 4, 1], "largest_force_eV_per_angstrom": 0.084, "relaxation_settled": true, "thickest_mixed_layer_angstrom": 0.0, "contact_atoms": 30, "contact_atoms_over_3.6_angstrom_from_the_semiconductors": 18, "structure_from_the_learned_potential": {"lattice_angstrom": [[0.0, 5.327, 0.0], [-9.227, 0.0, 0.0], [4.082, -2.1, 38.148]], "species": ["Pd", "Pd", "Pb", "Pb", "Pb", "Pb", "Pd", "Pd", "Pd", "Pd", "Si", "Si", "Si", "Si", "Si", "Si", "C", "C", "C", "C", "C", "C", "Si", "Si", "Si", "Si", "Si", "Si", "C", "C", "C", "C", "C", "C", "Si", "Si", "Si", "Si", "Si", "Si", "C", "C", "C", "C", "C", "C", "Si", "Si", "Si", "Si", "Si", "Si", "C", "C", "C", "C", "C", "C", "Si", "Si", "Si", "Si", "Si", "Si", "C", "C", "C", "C", "C", "C", "Si", "Si", "Si", "Si", "Si", "Si", "C", "C", "C", "C", "C", "C", "Si", "Si", "Si", "Si", "Si", "Si", "C", "C", "C", "C", "C", "C", "Si", "Si", "Si", "Si", "Si", "Si", "C", "C", "C", "C", "C", "C", "Si", "Si", "Si", "Si", "Si", "Si", "C", "C", "C", "C", "C", "C", "Si", "Si", "Si", "Si", "Si", "Si", "Pd", "Pd", "Pd", "Pd", "Pb", "Pb", "Pb", "Pb", "Pd", "Pd", "Pb", "Pb", "Pb", "Pb", "Pd", "Pd", "Pb", "Pb", "Pb", "Pb"], "cartesian_positions_angstrom": [[-4.919, 2.266, -16.883], [-0.2, 2.333, -16.755], [-0.928, 5.015, -16.548], [-4.169, 4.945, -16.49], [-7.143, 1.22, -15.472], [-2.652, 2.346, -15.147], [-4.721, 1.004, -13.742], [-0.25, 1.975, -13.738], [-1.44, 4.643, -13.691], [-7.616, 4.144, -13.681], [-3.343, 5.002, -12.329], [-9.004, 0.156, -12.293], [-6.386, 0.263, -12.264], [-4.242, 2.745, -12.214], [-7.592, 2.339, -12.221], [-1.835, 2.773, -12.204], [-3.103, 5.32, -10.437], [-9.221, 0.01, -10.417], [-6.153, 5.322, -10.398], [-7.685, 2.663, -10.368], [-4.609, 2.644, -10.36], [-1.528, 2.673, -10.359], [-1.546, 4.456, -9.791], [-7.689, 4.436, -9.772], [-4.624, 4.43, -9.766], [-3.075, 1.759, -9.761], [-9.222, 1.783, -9.758], [-6.144, 1.768, -9.748], [-1.54, 4.446, -7.895], [-7.692, 4.439, -7.884], [-4.619, 4.438, -7.879], [-3.073, 1.764, -7.874], [-9.228, 1.773, -7.875], [-6.15, 1.772, -7.867], [-3.077, 3.548, -7.251], [-9.231, 3.553, -7.247], [-6.154, 3.549, -7.239], [-7.689, 0.886, -7.239], [-1.537, 0.885, -7.237], [-4.612, 0.884, -7.235], [-9.229, 3.552, -5.354], [-1.537, 0.886, -5.348], [-6.152, 3.552, -5.349], [-7.689, 0.886, -5.349], [-3.074, 3.551, -5.356], [-4.613, 0.887, -5.346], [-7.691, 4.438, -4.723], [-9.227, 1.775, -4.723], [-4.613, 4.438, -4.723], [-6.152, 1.775, -4.722], [-1.538, 4.438, -4.723], [-3.075, 1.775, -4.723], [-7.69, 4.44, -2.836], [-9.227, 1.776, -2.836], [-4.614, 4.44, -2.836], [-6.152, 1.776, -2.836], [-1.538, 4.44, -2.836], [-3.076, 1.776, -2.836], [-6.152, 5.327, -2.205], [-7.69, 2.664, -2.205], [-3.076, 5.327, -2.205], [-4.614, 2.664, -2.205], [0.0, 0.0, -2.205], [-1.538, 2.664, -2.205], [-6.152, 5.327, -0.312], [-7.69, 2.664, -0.312], [-3.076, 5.327, -0.312], [-4.614, 2.664, -0.312], [0.0, 0.0, -0.312], [-1.538, 2.664, -0.312], [-7.69, 4.44, 0.312], [-9.227, 1.776, 0.312], [-4.614, 4.44, 0.312], [-6.152, 1.776, 0.312], [-1.538, 4.44, 0.312], [-3.076, 1.776, 0.312], [-7.69, 4.44, 2.199], [-9.227, 1.776, 2.199], [-4.614, 4.44, 2.199], [-6.152, 1.776, 2.199], [-1.538, 4.44, 2.199], [-3.076, 1.776, 2.199], [-9.227, 3.552, 2.83], [-1.538, 0.888, 2.83], [-6.152, 3.552, 2.83], [-7.69, 0.888, 2.83], [-3.076, 3.552, 2.83], [-4.614, 0.888, 2.83], [-9.227, 3.555, 4.723], [-1.538, 0.891, 4.736], [-6.151, 3.555, 4.723], [-7.689, 0.894, 4.728], [-3.075, 3.55, 4.728], [-4.613, 0.89, 4.736], [-7.689, 4.443, 5.339], [-9.226, 1.784, 5.35], [-4.613, 4.436, 5.344], [-6.152, 1.784, 5.35], [-1.538, 4.436, 5.345], [-3.076, 1.779, 5.361], [-7.689, 4.45, 7.224], [-4.614, 4.428, 7.238], [-1.536, 4.428, 7.238], [-6.155, 1.789, 7.248], [-9.223, 1.787, 7.248], [-3.075, 1.774, 7.274], [-0.001, 5.331, 7.845], [-6.149, 5.332, 7.844], [-3.075, 5.306, 7.852], [-7.689, 2.69, 7.876], [-4.624, 2.662, 7.895], [-1.526, 2.662, 7.896], [-0.008, 5.336, 9.718], [-6.144, 5.336, 9.717], [-3.078, 5.265, 9.739], [-7.69, 2.73, 9.795], [-4.636, 2.644, 9.852], [-1.518, 2.644, 9.852], [-3.076, 1.722, 10.323], [-7.689, 4.53, 10.435], [-9.15, 1.742, 10.436], [-6.23, 1.742, 10.436], [-1.499, 4.439, 10.459], [-4.654, 4.438, 10.459], [-3.077, 0.247, 12.199], [-7.69, 0.86, 12.345], [-0.624, 4.498, 12.75], [-5.532, 4.5, 12.749], [-4.959, 1.905, 13.216], [-1.197, 1.904, 13.213], [-7.69, 3.326, 14.055], [-3.084, 4.472, 14.83], [-5.351, 3.128, 15.956], [-0.802, 3.123, 15.93], [-6.144, 0.454, 15.992], [-9.24, 0.447, 15.984], [-3.086, 1.654, 16.879], [-7.686, 3.065, 17.744], [-0.78, 1.667, 18.674], [-5.366, 1.704, 18.757], [-1.55, 4.321, 18.7], [-4.598, 4.364, 18.738], [-7.682, 0.262, 19.596], [-3.073, 1.805, 20.65]]}, "structure_relaxed_in_r2scan": {"lattice_angstrom": [[0.0, 5.327, 0.0], [-9.227, 0.0, 0.0], [4.035, -1.476, 38.519]], "species": ["Pd", "Pd", "Pb", "Pb", "Pb", "Pb", "Pd", "Pd", "Pd", "Pd", "Si", "Si", "Si", "Si", "Si", "Si", "C", "C", "C", "C", "C", "C", "Si", "Si", "Si", "Si", "Si", "Si", "C", "C", "C", "C", "C", "C", "Si", "Si", "Si", "Si", "Si", "Si", "C", "C", "C", "C", "C", "C", "Si", "Si", "Si", "Si", "Si", "Si", "C", "C", "C", "C", "C", "C", "Si", "Si", "Si", "Si", "Si", "Si", "C", "C", "C", "C", "C", "C", "Si", "Si", "Si", "Si", "Si", "Si", "C", "C", "C", "C", "C", "C", "Si", "Si", "Si", "Si", "Si", "Si", "C", "C", "C", "C", "C", "C", "Si", "Si", "Si", "Si", "Si", "Si", "C", "C", "C", "C", "C", "C", "Si", "Si", "Si", "Si", "Si", "Si", "C", "C", "C", "C", "C", "C", "Si", "Si", "Si", "Si", "Si", "Si", "Pd", "Pd", "Pd", "Pd", "Pb", "Pb", "Pb", "Pb", "Pd", "Pd", "Pb", "Pb", "Pb", "Pb", "Pd", "Pd", "Pb", "Pb", "Pb", "Pb"], "cartesian_positions_angstrom": [[-4.775, 1.767, -16.867], [-0.201, 1.982, -17.348], [-0.245, 4.67, -16.284], [-4.747, 4.428, -15.84], [-7.193, 1.576, -15.382], [-2.406, 2.029, -15.407], [-4.675, 1.005, -13.746], [-0.248, 2.028, -13.652], [-1.502, 4.697, -13.72], [-7.518, 4.209, -13.715], [-3.351, 5.017, -12.296], [-9.03, 0.134, -12.317], [-6.384, 0.341, -12.248], [-4.263, 2.774, -12.223], [-7.571, 2.424, -12.213], [-1.865, 2.819, -12.213], [-3.11, 5.344, -10.419], [-9.223, 0.038, -10.43], [-6.158, 5.362, -10.387], [-7.695, 2.699, -10.357], [-4.618, 2.674, -10.354], [-1.546, 2.701, -10.363], [-1.55, 4.48, -9.792], [-7.696, 4.472, -9.77], [-4.633, 4.457, -9.76], [-3.088, 1.787, -9.758], [-9.233, 1.812, -9.77], [-6.152, 1.801, -9.739], [-1.544, 4.466, -7.892], [-7.696, 4.463, -7.879], [-4.624, 4.458, -7.87], [-3.077, 1.783, -7.868], [-9.235, 1.791, -7.878], [-6.155, 1.794, -7.857], [-3.08, 3.566, -7.253], [-9.235, 3.57, -7.254], [-6.159, 3.57, -7.239], [-7.696, 0.906, -7.24], [-1.541, 0.903, -7.24], [-4.617, 0.903, -7.235], [-9.231, 3.561, -5.355], [-1.539, 0.896, -5.346], [-6.156, 3.562, -5.346], [-7.693, 0.898, -5.346], [-3.078, 3.561, -5.354], [-4.616, 0.897, -5.343], [-7.694, 4.448, -4.725], [-9.23, 1.784, -4.725], [-4.616, 4.447, -4.724], [-6.155, 1.785, -4.724], [-1.54, 4.447, -4.726], [-3.077, 1.784, -4.725], [-7.69, 4.44, -2.836], [-9.227, 1.776, -2.836], [-4.614, 4.44, -2.836], [-6.152, 1.776, -2.836], [-1.538, 4.44, -2.836], [-3.076, 1.776, -2.836], [-6.152, 5.327, -2.205], [-7.69, 2.664, -2.205], [-3.076, 5.327, -2.205], [-4.614, 2.664, -2.205], [0.0, 0.0, -2.205], [-1.538, 2.664, -2.205], [-6.152, 5.327, -0.312], [-7.69, 2.664, -0.312], [-3.076, 5.327, -0.312], [-4.614, 2.664, -0.312], [0.0, 0.0, -0.312], [-1.538, 2.664, -0.312], [-7.69, 4.44, 0.312], [-9.227, 1.776, 0.312], [-4.614, 4.44, 0.312], [-6.152, 1.776, 0.312], [-1.538, 4.44, 0.312], [-3.076, 1.776, 0.312], [-7.69, 4.44, 2.199], [-9.227, 1.776, 2.199], [-4.614, 4.44, 2.199], [-6.152, 1.776, 2.199], [-1.538, 4.44, 2.199], [-3.076, 1.776, 2.199], [-9.227, 3.552, 2.83], [-1.538, 0.888, 2.83], [-6.152, 3.552, 2.83], [-7.69, 0.888, 2.83], [-3.076, 3.552, 2.83], [-4.614, 0.888, 2.83], [-9.23, 3.55, 4.718], [-1.54, 0.884, 4.732], [-6.152, 3.549, 4.719], [-7.691, 0.889, 4.723], [-3.078, 3.543, 4.724], [-4.616, 0.883, 4.733], [-7.692, 4.438, 5.337], [-9.228, 1.78, 5.35], [-4.614, 4.429, 5.349], [-6.156, 1.778, 5.352], [-1.543, 4.43, 5.346], [-3.079, 1.77, 5.361], [-7.693, 4.443, 7.211], [-4.616, 4.421, 7.239], [-1.544, 4.422, 7.235], [-6.161, 1.781, 7.244], [-9.225, 1.783, 7.239], [-3.081, 1.762, 7.267], [-0.003, 5.326, 7.837], [-6.157, 5.323, 7.844], [-3.08, 5.298, 7.868], [-7.694, 2.689, 7.883], [-4.629, 2.65, 7.895], [-1.531, 2.651, 7.889], [-0.007, 5.324, 9.694], [-6.159, 5.317, 9.704], [-3.084, 5.257, 9.774], [-7.696, 2.72, 9.795], [-4.646, 2.628, 9.837], [-1.518, 2.632, 9.822], [-3.078, 1.737, 10.32], [-7.706, 4.518, 10.464], [-9.157, 1.722, 10.431], [-6.238, 1.718, 10.429], [-1.475, 4.419, 10.438], [-4.687, 4.419, 10.455], [-3.046, 0.251, 12.178], [-7.654, 0.873, 12.343], [-0.575, 4.501, 12.685], [-5.498, 4.517, 12.739], [-4.895, 1.938, 13.202], [-1.18, 1.922, 13.179], [-7.66, 3.302, 14.019], [-3.04, 4.485, 14.827], [-5.298, 3.084, 15.874], [-0.78, 3.046, 15.802], [-6.123, 0.403, 15.898], [-9.233, 0.367, 15.958], [-3.051, 1.627, 16.798], [-7.72, 3.175, 17.827], [-0.799, 1.663, 18.429], [-5.374, 1.662, 18.43], [-1.402, 4.322, 19.196], [-4.662, 4.315, 18.874], [-7.747, 0.473, 19.701], [-2.98, 1.807, 20.4]]}}], "notes_on_the_results": {"notes": ["the search could add or remove atoms at the chemical potentials given, as if from a reservoir, and the interface energy includes what that gained; had the two crystals been their only source, with pure elements left over, the same cells would give 2.11 J/m², or less if those elements reacted in turn"]}, "run_times": ["structure search with the learned potential PET-MAD, 3 runs (144 to 190 atoms): 677 to 884 s each on 16 vCPUs (AMD EPYC).", "r²SCAN relaxation in our DFT code, 3 runs (144 to 190 atoms): 171 to 239 s each on 16 vCPUs (AMD EPYC).", "r²SCAN single point in our DFT code (156 atoms): 837 s on 16 vCPUs (AMD EPYC).", "r²SCAN single point in our DFT code, 2 runs (144 to 190 atoms): 157 to 247 s each on 16 vCPUs (AMD EPYC)."]}